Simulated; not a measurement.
{"material": "VP₄ on 3C-SiC(001)", "family": "contacts to silicon carbide", "design": {"semiconductor": "3C-SiC", "face": "(001)", "contact": "VP4"}, "name": "VP₄ on 3C-SiC(001)", "semiconductor": "3C-SiC", "semiconductor_face": "(001)", "contact": "VP4", "contact_structure": "relaxed from COD 1536132", "contact_space_group": "C2/c", "spin": "none, so any magnetic order is left out", "terminating_element": null, "segregated_element": null, "method": "Periodic cells of alternating semiconductor and contact, each with two interfaces and its own orientation of the contact, which takes the strain. The learned potential PET-MAD chose each cell's endings and arrangement. Our DFT code then relaxed all but the semiconductor's middle in r²SCAN (PAW, 480 eV). A barrier joins r²SCAN's Fermi level to the bulk's HSE06 band edges through the electrostatic potential in that middle, with spin–orbit coupling in the valence edge. It and the interface energy are means of the cell's two interfaces. The interface energy is against the bulk semiconductor and the strained contact, whose strain energy is the learned potential's, at the chemical potentials given, which are in the middle of any range that is left free, and against the pure element for any added atoms. That with no reservoir has each cell at the potentials that favour it least, of those that the two crystals allow. A relaxation has settled once its forces are under 0.12 eV/Å and the next step promises under 0.03 eV, or once they are under 0.35 eV/Å and two steps have gained under 0.03 eV.", "check_against_measurements": {"summary": "This method failed its comparison with measurements on such contacts. Against 8 published barriers of cleanly laid or reacted contacts on bare 6H-SiC, it was 0.39 eV off (root mean square), and 0.18 eV too high on average. Seven more, on oxygen-covered 3C-SiC, were 0.71 eV too low. Over all 15, the difference between two contacts was 0.51 eV off, which is worse than the 0.41 eV of predicting none, and had the right sign in only 12 of 23 pairs that differ by 0.2 eV or more. Most compounds, and interface energies, are unchecked. The calculated gaps are 0.11 to 0.14 eV under the measured ones in Hara's thesis (Kyoto University). So these values are this method's, and aren't known to be a real contact's.", "properties": {}}, "notes": ["every interface is clean and at 0 K; the search lets the outer 3 to 4 Å of each crystal mix, which for a reactive metal can take up most or all of the contact, as that may be only 11 Å thick", "the search is short and can miss the lowest arrangement, and the barriers have no image lowering or band bending", "the k-mesh is shifted to leave out the zone's centre, so states at a band's very edge aren't sampled; a negative barrier means that the Fermi level lies in the band, and its size is rough", "VASP supplied the band edges' small steps from the k-mesh to the true extrema, and the spin–orbit shift"], "caution": "Some of these results are doubtful; see the notes after them.", "electron_barrier_eV": 0.07, "hole_barrier_eV": 2.16, "hse06_band_gap_eV": 2.22, "interface_energy_J_per_m2": 1.6, "interface_energy_with_no_reservoir_J_per_m2": 1.92, "values_are": "means over the cells", "cells_without_a_result": 0, "barrier_standard_error_eV": 0.16, "barrier_standard_error_is": "from the difference between a cell's two interfaces", "chemical_potentials_against_the_elements_eV": {"Si": -0.36, "C": -0.36, "V": -1.02, "P": -0.25}, "cells": [{"contact_face": "(11-1)", "contact_strains_percent": [1.9, -1.0], "area_angstrom2": 75.8, "formula": "C72P48Si80V12", "electron_barrier_eV": -0.06, "hole_barrier_eV": 2.28, "interface_energy_J_per_m2": 1.68, "rough_electron_barriers_at_the_semiconductors_upper_and_lower_faces_from_the_field_in_its_middle_eV": [-0.12, 0.01], "k_mesh": [4, 2, 1], "largest_force_eV_per_angstrom": 0.051, "relaxation_settled": true, "thickest_mixed_layer_angstrom": 0.0, "contact_atoms": 60, "contact_atoms_over_3.6_angstrom_from_the_semiconductors": 36, "structure_from_the_learned_potential": {"lattice_angstrom": [[-6.157, 0.0, 0.0], [-3.079, -12.314, 0.0], [0.044, 2.246, 34.142]], "species": ["P", "P", "P", "P", "P", "P", "V", "V", "P", "P", "P", "P", "V", "V", "P", "P", "P", "P", "P", "P", "Si", "Si", "Si", "Si", "Si", "Si", "Si", "Si", "C", "C", "C", "C", "C", "C", "C", "C", "Si", "Si", "Si", "Si", "Si", "Si", "Si", "Si", "C", "C", "C", "C", "C", "C", "C", "C", "Si", "Si", "Si", "Si", "Si", "Si", "Si", "Si", "C", "C", "C", "C", "C", "C", "C", "C", "Si", "Si", "Si", "Si", "Si", "Si", "Si", "Si", "C", "C", "C", "C", "C", "C", "C", "C", "Si", "Si", "Si", "Si", "Si", "Si", "Si", "Si", "C", "C", "C", "C", "C", "C", "C", "C", "Si", "Si", "Si", "Si", "Si", "Si", "Si", "Si", "C", "C", "C", "C", "C", "C", "C", "C", "Si", "Si", "Si", "Si", "Si", "Si", "Si", "Si", "C", "C", "C", "C", "C", "C", "C", "C", "Si", "Si", "Si", "Si", "Si", "Si", "Si", "Si", "C", "C", "C", "C", "C", "C", "C", "C", "Si", "Si", "Si", "Si", "Si", "Si", "Si", "Si", "C", "C", "C", "C", "C", "C", "C", "C", "Si", "Si", "Si", "Si", "Si", "Si", "Si", "Si", "P", "P", "P", "P", "P", "P", "V", "V", "P", "P", "P", "P", "V", "V", "P", "P", "P", "P", "P", "P", "P", "P", "P", "P", "P", "P", "V", "V", "P", "P", "P", "P", "V", "V", "P", "P", "P", "P", "P", "P"], "cartesian_positions_angstrom": [[-2.63, -5.643, -14.976], [-7.285, -11.756, -14.91], [-4.973, -3.237, -14.912], [-3.444, -9.405, -14.845], [-2.851, -2.428, -14.859], [-7.488, -8.6, -14.719], [-4.919, -5.61, -14.216], [-3.408, -11.768, -14.178], [-4.392, -7.854, -13.563], [-5.822, -1.711, -13.564], [-7.136, -5.731, -13.402], [-5.626, -11.864, -13.379], [-1.869, -1.7, -12.865], [-6.546, -7.91, -12.596], [-4.119, -4.414, -12.254], [-1.88, -4.074, -12.251], [-4.115, -2.089, -12.195], [-2.872, -8.3, -11.974], [-3.077, -10.645, -11.939], [-6.168, -10.243, -11.932], [-4.814, -7.721, -10.469], [-1.253, -1.542, -10.41], [-7.68, -10.76, -10.354], [-4.635, -10.728, -10.354], [-7.414, -7.697, -10.334], [-5.031, -1.583, -10.221], [-1.151, -4.573, -10.206], [-4.962, -4.612, -10.199], [-4.627, -12.283, -9.318], [-7.693, -12.305, -9.309], [-4.619, -6.205, -9.301], [-7.694, -6.166, -9.291], [-4.626, -9.209, -9.282], [-7.689, -9.23, -9.262], [-1.522, -3.044, -9.217], [-4.637, -3.083, -9.179], [-3.081, -6.162, -8.207], [-3.074, -0.01, -8.205], [-3.083, -9.208, -8.183], [-3.096, -12.274, -8.182], [-3.07, -3.072, -8.175], [-6.147, -9.246, -8.155], [-6.148, -6.19, -8.148], [-6.174, -3.062, -8.088], [-3.079, -4.629, -7.103], [-3.076, -7.684, -7.095], [-3.079, -1.528, -7.096], [-3.082, -10.75, -7.097], [-6.156, -10.791, -7.096], [-6.157, -7.713, -7.072], [-6.162, -1.496, -7.072], [-6.16, -4.638, -7.066], [-7.697, -10.773, -5.995], [-4.619, -10.774, -5.991], [-4.614, -1.523, -5.99], [-4.61, -4.622, -5.988], [-1.548, -4.628, -5.986], [-1.547, -1.525, -5.985], [-4.611, -7.697, -5.984], [-7.7, -7.698, -5.984], [-7.697, -9.238, -4.906], [-1.542, -6.161, -4.9], [-1.541, -3.077, -4.91], [-4.617, -9.236, -4.906], [-4.615, -6.158, -4.902], [-4.617, -3.073, -4.911], [-4.617, 0.008, -4.902], [-1.541, 0.006, -4.9], [-6.157, -12.314, -3.81], [-6.157, -9.236, -3.81], [-6.157, -6.157, -3.81], [-3.079, -12.314, -3.81], [-3.079, -9.236, -3.81], [-3.079, -6.157, -3.81], [-3.079, -3.079, -3.81], [-6.157, -3.079, -3.81], [-6.157, -10.775, -2.721], [-6.157, -7.696, -2.721], [-6.157, -4.618, -2.721], [-3.079, -10.775, -2.721], [-3.079, -7.696, -2.721], [-3.079, -4.618, -2.721], [-3.079, -1.539, -2.721], [-6.157, -1.539, -2.721], [-1.539, -1.539, -1.633], [-4.618, -10.775, -1.633], [-4.618, -7.696, -1.633], [-4.618, -1.539, -1.633], [-7.696, -10.775, -1.633], [-7.696, -7.696, -1.633], [-1.539, -4.618, -1.633], [-4.618, -4.618, -1.633], [-1.539, 0.0, -0.544], [-4.618, -9.236, -0.544], [-4.618, -6.157, -0.544], [-4.618, 0.0, -0.544], [-7.696, -9.236, -0.544], [-1.539, -6.157, -0.544], [-1.539, -3.079, -0.544], [-4.618, -3.079, -0.544], [-6.157, -3.079, 0.544], [-3.079, -12.314, 0.544], [-3.079, -9.236, 0.544], [-3.079, -3.079, 0.544], [-6.157, -12.314, 0.544], [-6.157, -9.236, 0.544], [-6.157, -6.157, 0.544], [-3.079, -6.157, 0.544], [-6.157, -1.539, 1.633], [-3.079, -10.775, 1.633], [-3.079, -7.696, 1.633], [-3.079, -1.539, 1.633], [-6.157, -10.775, 1.633], [-6.157, -7.696, 1.633], [-6.157, -4.618, 1.633], [-3.079, -4.618, 1.633], [-4.618, -4.618, 2.721], [-4.618, -1.539, 2.721], [-7.696, -10.775, 2.721], [-1.539, -4.618, 2.721], [-1.539, -1.539, 2.721], [-4.618, -10.775, 2.721], [-4.618, -7.696, 2.721], [-7.696, -7.696, 2.721], [-4.618, -3.079, 3.81], [-7.696, -12.314, 3.81], [-7.696, -9.236, 3.81], [-1.539, -3.079, 3.81], [-4.618, -12.314, 3.81], [-4.618, -9.236, 3.81], [-4.618, -6.157, 3.81], [-1.539, -6.157, 3.81], [-3.085, -6.16, 4.885], [-3.072, -3.08, 4.888], [-6.149, -12.315, 4.896], [-6.166, -6.158, 4.894], [-6.153, -3.082, 4.887], [-3.071, -12.309, 4.894], [-3.08, -9.247, 4.892], [-6.162, -9.238, 4.896], [-3.12, -7.707, 5.974], [-3.087, -4.62, 5.98], [-6.112, -1.538, 5.978], [-6.178, -4.616, 5.994], [-6.209, -7.696, 6.0], [-6.144, -10.776, 6.004], [-3.031, -1.543, 5.998], [-3.058, -10.778, 6.017], [-4.626, -4.608, 7.048], [-4.66, -7.71, 7.051], [-4.572, -1.532, 7.058], [-1.466, -1.565, 7.065], [-7.774, -7.699, 7.071], [-1.568, -4.628, 7.075], [-4.607, -10.789, 7.089], [-7.664, -10.76, 7.105], [-4.692, -6.149, 8.12], [-4.585, -3.06, 8.142], [-1.392, -0.033, 8.174], [-4.702, -9.254, 8.175], [-1.505, -3.113, 8.19], [-1.668, -6.153, 8.192], [-7.548, -12.302, 8.203], [-7.772, -9.218, 8.21], [-6.255, -6.447, 9.154], [-6.094, -3.218, 9.222], [-3.19, -9.218, 9.25], [-5.978, -0.04, 9.252], [-2.892, -0.263, 9.26], [-3.041, -2.813, 9.263], [-3.224, -6.064, 9.268], [-6.237, -8.947, 9.288], [-3.786, -7.635, 10.728], [-6.042, -1.651, 10.765], [-3.674, -4.38, 10.796], [-5.994, -4.924, 10.8], [-3.014, -10.773, 10.822], [-5.134, -11.563, 11.148], [-6.141, -7.704, 11.389], [-2.05, -1.593, 11.665], [-2.234, -7.646, 12.25], [-4.242, -1.602, 12.29], [-5.913, -9.879, 12.289], [-1.234, -3.671, 12.368], [-8.106, -9.968, 13.027], [-3.401, -3.785, 13.081], [-5.37, -6.981, 13.527], [-8.143, -12.319, 13.575], [-3.28, -6.156, 13.588], [-0.997, -0.848, 13.625], [-4.215, -9.959, 13.807], [-5.678, -3.776, 13.811], [-4.954, -11.681, 14.998], [-6.396, -5.546, 14.938], [-7.266, -9.323, 15.112], [-2.594, -3.2, 15.193], [-5.155, -8.48, 15.151], [-6.683, -2.338, 15.187], [-7.24, -11.696, 15.682], [-2.537, -5.559, 15.717], [-2.004, -7.796, 16.45], [-3.549, -1.629, 16.42], [-3.278, -11.697, 16.525], [-4.761, -5.548, 16.497], [-4.221, -7.783, 17.226], [-5.759, -1.635, 17.211], [-6.297, -10.954, 17.759], [-1.616, -4.855, 17.8], [-4.191, -10.128, 17.81], [-5.687, -4.0, 17.799], [-6.509, -7.798, 18.013], [-1.879, -1.66, 17.95]]}, "structure_relaxed_in_r2scan": {"lattice_angstrom": [[-6.157, 0.0, 0.0], [-3.079, -12.314, 0.0], [0.097, 2.248, 34.147]], "species": ["P", "P", "P", "P", "P", "P", "V", "V", "P", "P", "P", "P", "V", "V", "P", "P", "P", "P", "P", "P", "Si", "Si", "Si", "Si", "Si", "Si", "Si", "Si", "C", "C", "C", "C", "C", "C", "C", "C", "Si", "Si", "Si", "Si", "Si", "Si", "Si", "Si", "C", "C", "C", "C", "C", "C", "C", "C", "Si", "Si", "Si", "Si", "Si", "Si", "Si", "Si", "C", "C", "C", "C", "C", "C", "C", "C", "Si", "Si", "Si", "Si", "Si", "Si", "Si", "Si", "C", "C", "C", "C", "C", "C", "C", "C", "Si", "Si", "Si", "Si", "Si", "Si", "Si", "Si", "C", "C", "C", "C", "C", "C", "C", "C", "Si", "Si", "Si", "Si", "Si", "Si", "Si", "Si", "C", "C", "C", "C", "C", "C", "C", "C", "Si", "Si", "Si", "Si", "Si", "Si", "Si", "Si", "C", "C", "C", "C", "C", "C", "C", "C", "Si", "Si", "Si", "Si", "Si", "Si", "Si", "Si", "C", "C", "C", "C", "C", "C", "C", "C", "Si", "Si", "Si", "Si", "Si", "Si", "Si", "Si", "C", "C", "C", "C", "C", "C", "C", "C", "Si", "Si", "Si", "Si", "Si", "Si", "Si", "Si", "P", "P", "P", "P", "P", "P", "V", "V", "P", "P", "P", "P", "V", "V", "P", "P", "P", "P", "P", "P", "P", "P", "P", "P", "P", "P", "V", "V", "P", "P", "P", "P", "V", "V", "P", "P", "P", "P", "P", "P"], "cartesian_positions_angstrom": [[-2.65, -5.65, -14.978], [-7.314, -11.776, -14.901], [-4.984, -3.269, -14.907], [-3.485, -9.442, -14.844], [-2.878, -2.461, -14.854], [-7.529, -8.64, -14.715], [-4.952, -5.646, -14.19], [-3.43, -11.837, -14.131], [-4.401, -7.878, -13.57], [-5.803, -1.727, -13.562], [-7.162, -5.726, -13.392], [-5.637, -11.865, -13.37], [-1.854, -1.686, -12.886], [-6.56, -7.912, -12.563], [-4.115, -4.412, -12.275], [-1.895, -4.064, -12.271], [-4.102, -2.096, -12.202], [-2.869, -8.345, -12.02], [-3.093, -10.638, -11.933], [-6.189, -10.264, -11.924], [-4.773, -7.733, -10.471], [-1.263, -1.549, -10.41], [-7.688, -10.754, -10.364], [-4.653, -10.732, -10.368], [-7.437, -7.686, -10.343], [-5.026, -1.586, -10.229], [-1.162, -4.578, -10.232], [-4.941, -4.618, -10.215], [-4.63, -12.287, -9.314], [-7.693, -12.301, -9.308], [-4.604, -6.212, -9.294], [-7.688, -6.169, -9.281], [-4.622, -9.215, -9.272], [-7.687, -9.22, -9.253], [-1.523, -3.056, -9.217], [-4.633, -3.089, -9.178], [-3.075, -6.162, -8.202], [-3.072, -0.012, -8.213], [-3.081, -9.21, -8.182], [-3.098, -12.275, -8.193], [-3.068, -3.076, -8.182], [-6.148, -9.25, -8.155], [-6.141, -6.192, -8.151], [-6.172, -3.064, -8.1], [-3.076, -4.627, -7.095], [-3.075, -7.686, -7.087], [-3.077, -1.53, -7.094], [-3.079, -10.755, -7.09], [-6.156, -10.792, -7.091], [-6.154, -7.713, -7.066], [-6.161, -1.5, -7.072], [-6.155, -4.64, -7.064], [-7.695, -10.774, -5.996], [-4.618, -10.776, -5.994], [-4.613, -1.524, -5.995], [-4.608, -4.623, -5.99], [-1.546, -4.63, -5.989], [-1.546, -1.525, -5.991], [-4.609, -7.697, -5.984], [-7.7, -7.699, -5.985], [-7.696, -9.237, -4.901], [-1.541, -6.162, -4.895], [-1.54, -3.078, -4.908], [-4.617, -9.237, -4.901], [-4.615, -6.158, -4.897], [-4.617, -3.074, -4.908], [-4.616, 0.006, -4.899], [-1.541, 0.006, -4.897], [-6.157, -12.314, -3.81], [-6.157, -9.236, -3.81], [-6.157, -6.157, -3.81], [-3.079, -12.314, -3.81], [-3.079, -9.236, -3.81], [-3.079, -6.157, -3.81], [-3.079, -3.079, -3.81], [-6.157, -3.079, -3.81], [-6.157, -10.775, -2.721], [-6.157, -7.696, -2.721], [-6.157, -4.618, -2.721], [-3.079, -10.775, -2.721], [-3.079, -7.696, -2.721], [-3.079, -4.618, -2.721], [-3.079, -1.539, -2.721], [-6.157, -1.539, -2.721], [-1.539, -1.539, -1.633], [-4.618, -10.775, -1.633], [-4.618, -7.696, -1.633], [-4.618, -1.539, -1.633], [-7.696, -10.775, -1.633], [-7.696, -7.696, -1.633], [-1.539, -4.618, -1.633], [-4.618, -4.618, -1.633], [-1.539, 0.0, -0.544], [-4.618, -9.236, -0.544], [-4.618, -6.157, -0.544], [-4.618, 0.0, -0.544], [-7.696, -9.236, -0.544], [-1.539, -6.157, -0.544], [-1.539, -3.079, -0.544], [-4.618, -3.079, -0.544], [-6.157, -3.079, 0.544], [-3.079, -12.314, 0.544], [-3.079, -9.236, 0.544], [-3.079, -3.079, 0.544], [-6.157, -12.314, 0.544], [-6.157, -9.236, 0.544], [-6.157, -6.157, 0.544], [-3.079, -6.157, 0.544], [-6.157, -1.539, 1.633], [-3.079, -10.775, 1.633], [-3.079, -7.696, 1.633], [-3.079, -1.539, 1.633], [-6.157, -10.775, 1.633], [-6.157, -7.696, 1.633], [-6.157, -4.618, 1.633], [-3.079, -4.618, 1.633], [-4.618, -4.618, 2.721], [-4.618, -1.539, 2.721], [-7.696, -10.775, 2.721], [-1.539, -4.618, 2.721], [-1.539, -1.539, 2.721], [-4.618, -10.775, 2.721], [-4.618, -7.696, 2.721], [-7.696, -7.696, 2.721], [-4.618, -3.079, 3.81], [-7.696, -12.314, 3.81], [-7.696, -9.236, 3.81], [-1.539, -3.079, 3.81], [-4.618, -12.314, 3.81], [-4.618, -9.236, 3.81], [-4.618, -6.157, 3.81], [-1.539, -6.157, 3.81], [-3.084, -6.158, 4.891], [-3.074, -3.076, 4.895], [-6.151, -12.31, 4.906], [-6.167, -6.157, 4.901], [-6.154, -3.079, 4.892], [-3.073, -12.303, 4.901], [-3.079, -9.246, 4.901], [-6.163, -9.235, 4.907], [-3.116, -7.703, 5.97], [-3.09, -4.617, 5.974], [-6.117, -1.532, 5.972], [-6.18, -4.614, 5.986], [-6.205, -7.692, 6.003], [-6.148, -10.772, 6.008], [-3.037, -1.54, 5.998], [-3.06, -10.776, 6.02], [-4.63, -4.607, 7.05], [-4.651, -7.701, 7.062], [-4.584, -1.531, 7.065], [-1.467, -1.556, 7.07], [-7.774, -7.698, 7.087], [-1.572, -4.62, 7.077], [-4.612, -10.778, 7.106], [-7.666, -10.755, 7.127], [-4.692, -6.138, 8.117], [-4.596, -3.062, 8.133], [-1.406, -0.028, 8.167], [-4.697, -9.236, 8.174], [-1.508, -3.108, 8.18], [-1.67, -6.143, 8.186], [-7.558, -12.31, 8.212], [-7.764, -9.214, 8.222], [-6.261, -6.454, 9.151], [-6.106, -3.215, 9.238], [-3.191, -9.203, 9.271], [-6.002, -0.046, 9.265], [-2.897, -0.263, 9.278], [-3.053, -2.801, 9.26], [-3.226, -6.044, 9.284], [-6.225, -8.93, 9.322], [-3.79, -7.622, 10.74], [-6.043, -1.66, 10.77], [-3.677, -4.316, 10.8], [-5.954, -4.942, 10.804], [-3.051, -10.778, 10.831], [-5.154, -11.58, 11.163], [-6.128, -7.652, 11.373], [-2.026, -1.604, 11.667], [-2.226, -7.66, 12.243], [-4.172, -1.593, 12.386], [-5.937, -9.88, 12.294], [-1.231, -3.704, 12.357], [-8.123, -9.962, 13.015], [-3.38, -3.79, 13.106], [-5.354, -6.983, 13.535], [-8.136, -12.318, 13.598], [-3.26, -6.164, 13.59], [-0.973, -0.864, 13.638], [-4.243, -9.982, 13.803], [-5.664, -3.776, 13.813], [-4.955, -11.708, 15.004], [-6.373, -5.555, 14.94], [-7.273, -9.334, 15.098], [-2.578, -3.241, 15.22], [-5.172, -8.499, 15.142], [-6.678, -2.365, 15.195], [-7.227, -11.729, 15.725], [-2.522, -5.604, 15.749], [-1.999, -7.822, 16.466], [-3.527, -1.66, 16.435], [-3.266, -11.708, 16.528], [-4.753, -5.556, 16.5], [-4.205, -7.781, 17.223], [-5.73, -1.638, 17.21], [-6.27, -10.961, 17.778], [-1.602, -4.871, 17.817], [-4.177, -10.132, 17.813], [-5.674, -4.018, 17.824], [-6.495, -7.82, 18.026], [-1.838, -1.671, 17.958]]}}, {"contact_face": "(11-2)", "contact_strains_percent": [3.5, -3.6], "area_angstrom2": 56.9, "formula": "C60P34Si66V8", "electron_barrier_eV": 0.11, "hole_barrier_eV": 2.11, "interface_energy_J_per_m2": 1.61, "rough_electron_barriers_at_the_semiconductors_upper_and_lower_faces_from_the_field_in_its_middle_eV": [0.51, -0.29], "k_mesh": [6, 4, 1], "largest_force_eV_per_angstrom": 0.062, "relaxation_settled": true, "thickest_mixed_layer_angstrom": 0.0, "contact_atoms": 42, "contact_atoms_over_3.6_angstrom_from_the_semiconductors": 26, "structure_from_the_learned_potential": {"lattice_angstrom": [[-6.157, 0.0, 0.0], [-3.079, -9.236, 0.0], [2.256, 2.08, 35.564]], "species": ["P", "P", "V", "V", "P", "P", "P", "P", "P", "P", "P", "Si", "Si", "Si", "Si", "Si", "Si", "C", "C", "C", "C", "C", "C", "Si", "Si", "Si", "Si", "Si", "Si", "C", "C", "C", "C", "C", "C", "Si", "Si", "Si", "Si", "Si", "Si", "C", "C", "C", "C", "C", "C", "Si", "Si", "Si", "Si", "Si", "Si", "C", "C", "C", "C", "C", "C", "Si", "Si", "Si", "Si", "Si", "Si", "C", "C", "C", "C", "C", "C", "Si", "Si", "Si", "Si", "Si", "Si", "C", "C", "C", "C", "C", "C", "Si", "Si", "Si", "Si", "Si", "Si", "C", "C", "C", "C", "C", "C", "Si", "Si", "Si", "Si", "Si", "Si", "C", "C", "C", "C", "C", "C", "Si", "Si", "Si", "Si", "Si", "Si", "C", "C", "C", "C", "C", "C", "Si", "Si", "Si", "Si", "Si", "Si", "C", "C", "C", "C", "C", "C", "Si", "Si", "Si", "Si", "Si", "Si", "P", "P", "P", "V", "V", "P", "P", "P", "P", "P", "P", "P", "P", "V", "V", "P", "P", "P", "P", "P", "P", "P", "P", "V", "V", "P", "P", "P", "P", "P", "P"], "cartesian_positions_angstrom": [[-4.272, -6.024, -14.486], [-4.361, -0.868, -14.075], [-6.466, -5.714, -13.759], [-0.488, -0.447, -13.575], [-2.619, -5.859, -12.993], [-2.649, -0.195, -12.795], [-6.153, -7.419, -12.01], [-3.054, -7.889, -11.974], [-6.156, -4.247, -11.873], [-3.07, -4.098, -11.803], [-6.157, -1.926, -11.743], [-4.615, -7.66, -10.401], [-7.676, -7.705, -10.386], [-1.835, -1.598, -10.321], [-4.324, -1.609, -10.307], [-4.608, -4.559, -10.298], [-1.544, -4.54, -10.28], [-4.64, -9.223, -9.34], [-4.596, -0.006, -9.318], [-7.703, -6.154, -9.318], [-4.614, -6.144, -9.311], [-4.608, -3.083, -9.177], [-1.558, -3.068, -9.162], [-6.16, -0.007, -8.227], [-6.16, -6.15, -8.186], [-3.077, -6.155, -8.18], [-6.153, -9.218, -8.177], [-6.161, -3.058, -8.131], [-3.08, -3.092, -8.085], [-3.079, -7.703, -7.126], [-6.157, -7.683, -7.104], [-6.157, -1.511, -7.09], [-6.157, -4.625, -7.086], [-3.08, -1.515, -7.073], [-3.081, -4.647, -7.061], [-7.7, -7.695, -5.998], [-4.614, -7.696, -5.999], [-1.537, -1.525, -5.983], [-4.62, -1.522, -5.982], [-7.694, -4.628, -5.978], [-4.622, -4.629, -5.976], [-1.538, -3.077, -4.911], [-1.539, 0.008, -4.906], [-4.62, -3.075, -4.911], [-4.619, 0.01, -4.906], [-7.696, -6.163, -4.905], [-4.619, -6.165, -4.905], [-6.157, -6.157, -3.81], [-6.157, -3.079, -3.81], [-3.079, -6.157, -3.81], [-3.079, -3.079, -3.81], [-3.079, 0.0, -3.81], [0.0, 0.0, -3.81], [-6.157, -4.618, -2.721], [-6.157, -1.539, -2.721], [-3.079, -4.618, -2.721], [-3.079, -1.539, -2.721], [-6.157, -7.696, -2.721], [-3.079, -7.696, -2.721], [-4.618, -7.696, -1.633], [-4.618, -4.618, -1.633], [-7.696, -7.696, -1.633], [-1.539, -4.618, -1.633], [-1.539, -1.539, -1.633], [-4.618, -1.539, -1.633], [-4.618, -6.157, -0.544], [-4.618, -3.079, -0.544], [-7.696, -6.157, -0.544], [-1.539, -3.079, -0.544], [-1.539, 0.0, -0.544], [-4.618, 0.0, -0.544], [-3.079, -9.236, 0.544], [-3.079, -6.157, 0.544], [-6.157, -9.236, 0.544], [-6.157, -6.157, 0.544], [-6.157, -3.079, 0.544], [-3.079, -3.079, 0.544], [-3.079, -7.696, 1.633], [-3.079, -4.618, 1.633], [-6.157, -7.696, 1.633], [-6.157, -4.618, 1.633], [-6.157, -1.539, 1.633], [-3.079, -1.539, 1.633], [-4.618, -1.539, 2.721], [-7.696, -7.696, 2.721], [-1.539, -1.539, 2.721], [-4.618, -7.696, 2.721], [-4.618, -4.618, 2.721], [-1.539, -4.618, 2.721], [-7.696, -9.236, 3.81], [-7.696, -6.157, 3.81], [-4.618, -9.236, 3.81], [-4.618, -6.157, 3.81], [-4.618, -3.079, 3.81], [-1.539, -3.079, 3.81], [-3.078, -3.08, 4.902], [-6.157, -9.231, 4.893], [-6.157, -3.079, 4.903], [-3.078, -9.234, 4.895], [-3.079, -6.166, 4.896], [-6.156, -6.163, 4.897], [-3.078, -1.526, 5.985], [-3.079, -4.634, 5.987], [-6.157, -1.529, 5.99], [-6.156, -4.63, 5.991], [-3.079, -7.703, 5.995], [-6.157, -7.699, 5.994], [-1.542, -1.515, 7.071], [-7.698, -4.645, 7.073], [-4.614, -1.525, 7.073], [-4.615, -4.637, 7.077], [-7.696, -7.7, 7.086], [-4.618, -7.704, 7.087], [-1.546, -3.076, 8.106], [-4.605, -3.077, 8.134], [-7.694, -9.225, 8.192], [-4.616, -6.181, 8.191], [-7.7, -6.185, 8.202], [-4.619, -9.221, 8.21], [-6.176, -3.073, 9.162], [-3.052, -3.079, 9.201], [-6.147, -6.197, 9.291], [-9.218, -9.215, 9.299], [-3.092, -6.181, 9.299], [-6.174, -9.232, 9.305], [-6.165, -4.587, 10.238], [-6.153, -1.572, 10.284], [-3.066, -4.599, 10.317], [-3.068, -1.57, 10.337], [-3.082, -7.684, 10.473], [-6.166, -7.728, 10.481], [-4.642, -4.306, 11.307], [-4.619, -1.91, 11.353], [-7.662, -4.662, 11.357], [-1.512, -1.486, 11.389], [-4.608, -7.909, 11.613], [-7.706, -7.533, 11.636], [-5.016, -5.92, 12.819], [-5.024, -0.338, 12.89], [-1.423, -3.072, 13.021], [-7.248, -5.504, 13.605], [-1.183, -0.702, 13.729], [-3.351, -5.284, 14.154], [-3.405, -0.183, 14.397], [-4.15, -3.322, 14.631], [-7.294, -7.446, 14.998], [-6.134, -4.14, 15.174], [-3.282, -8.264, 15.293], [-0.84, -2.176, 15.585], [-4.131, -6.345, 15.93], [-3.094, -1.87, 16.225], [-6.399, -6.0, 16.59], [-5.339, -1.539, 16.94], [-2.467, -5.681, 17.325], [-3.114, -8.853, 17.441], [-3.237, -3.693, 17.798], [-2.17, -0.396, 17.777], [-5.371, -4.457, 18.132], [-6.039, -7.678, 18.281], [-6.19, -2.529, 18.754], [-8.252, -7.361, 19.003], [-2.313, -2.209, 19.434], [-4.362, -7.05, 19.66], [-4.544, -1.931, 20.193], [-5.16, -5.102, 20.238], [-8.461, -9.195, 20.602], [-7.321, -5.847, 20.463], [-1.3, -0.728, 20.95]]}, "structure_relaxed_in_r2scan": {"lattice_angstrom": [[-6.157, 0.0, 0.0], [-3.079, -9.236, 0.0], [2.153, 2.08, 35.548]], "species": ["P", "P", "V", "V", "P", "P", "P", "P", "P", "P", "P", "Si", "Si", "Si", "Si", "Si", "Si", "C", "C", "C", "C", "C", "C", "Si", "Si", "Si", "Si", "Si", "Si", "C", "C", "C", "C", "C", "C", "Si", "Si", "Si", "Si", "Si", "Si", "C", "C", "C", "C", "C", "C", "Si", "Si", "Si", "Si", "Si", "Si", "C", "C", "C", "C", "C", "C", "Si", "Si", "Si", "Si", "Si", "Si", "C", "C", "C", "C", "C", "C", "Si", "Si", "Si", "Si", "Si", "Si", "C", "C", "C", "C", "C", "C", "Si", "Si", "Si", "Si", "Si", "Si", "C", "C", "C", "C", "C", "C", "Si", "Si", "Si", "Si", "Si", "Si", "C", "C", "C", "C", "C", "C", "Si", "Si", "Si", "Si", "Si", "Si", "C", "C", "C", "C", "C", "C", "Si", "Si", "Si", "Si", "Si", "Si", "C", "C", "C", "C", "C", "C", "Si", "Si", "Si", "Si", "Si", "Si", "P", "P", "P", "V", "V", "P", "P", "P", "P", "P", "P", "P", "P", "V", "V", "P", "P", "P", "P", "P", "P", "P", "P", "V", "V", "P", "P", "P", "P", "P", "P"], "cartesian_positions_angstrom": [[-4.209, -6.048, -14.46], [-4.256, -0.858, -14.039], [-6.421, -5.744, -13.725], [-0.417, -0.438, -13.608], [-2.554, -5.887, -12.976], [-2.564, -0.246, -12.729], [-6.148, -7.469, -12.018], [-3.057, -7.878, -11.985], [-6.153, -4.238, -11.862], [-3.066, -4.112, -11.82], [-6.141, -1.947, -11.752], [-4.62, -7.662, -10.42], [-7.672, -7.716, -10.411], [-1.85, -1.593, -10.335], [-4.341, -1.622, -10.275], [-4.604, -4.558, -10.317], [-1.545, -4.53, -10.298], [-4.64, -9.221, -9.336], [-4.603, -0.003, -9.309], [-7.698, -6.152, -9.324], [-4.613, -6.143, -9.312], [-4.615, -3.098, -9.161], [-1.559, -3.067, -9.164], [-6.166, -0.009, -8.232], [-6.16, -6.148, -8.196], [-3.074, -6.156, -8.192], [-6.154, -9.22, -8.186], [-6.168, -3.067, -8.132], [-3.081, -3.097, -8.094], [-3.081, -7.704, -7.123], [-6.158, -7.685, -7.104], [-6.16, -1.515, -7.087], [-6.162, -4.63, -7.078], [-3.08, -1.519, -7.075], [-3.079, -4.649, -7.058], [-7.701, -7.696, -6.003], [-4.615, -7.694, -6.003], [-1.539, -1.526, -5.987], [-4.622, -1.524, -5.989], [-7.695, -4.632, -5.978], [-4.623, -4.631, -5.982], [-1.539, -3.077, -4.909], [-1.539, 0.008, -4.906], [-4.62, -3.077, -4.911], [-4.619, 0.008, -4.905], [-7.697, -6.166, -4.901], [-4.619, -6.165, -4.902], [-6.157, -6.157, -3.81], [-6.157, -3.079, -3.81], [-3.079, -6.157, -3.81], [-3.079, -3.079, -3.81], [-3.079, 0.0, -3.81], [0.0, 0.0, -3.81], [-6.157, -4.618, -2.721], [-6.157, -1.539, -2.721], [-3.079, -4.618, -2.721], [-3.079, -1.539, -2.721], [-6.157, -7.696, -2.721], [-3.079, -7.696, -2.721], [-4.618, -7.696, -1.633], [-4.618, -4.618, -1.633], [-7.696, -7.696, -1.633], [-1.539, -4.618, -1.633], [-1.539, -1.539, -1.633], [-4.618, -1.539, -1.633], [-4.618, -6.157, -0.544], [-4.618, -3.079, -0.544], [-7.696, -6.157, -0.544], [-1.539, -3.079, -0.544], [-1.539, 0.0, -0.544], [-4.618, 0.0, -0.544], [-3.079, -9.236, 0.544], [-3.079, -6.157, 0.544], [-6.157, -9.236, 0.544], [-6.157, -6.157, 0.544], [-6.157, -3.079, 0.544], [-3.079, -3.079, 0.544], [-3.079, -7.696, 1.633], [-3.079, -4.618, 1.633], [-6.157, -7.696, 1.633], [-6.157, -4.618, 1.633], [-6.157, -1.539, 1.633], [-3.079, -1.539, 1.633], [-4.618, -1.539, 2.721], [-7.696, -7.696, 2.721], [-1.539, -1.539, 2.721], [-4.618, -7.696, 2.721], [-4.618, -4.618, 2.721], [-1.539, -4.618, 2.721], [-7.696, -9.236, 3.81], [-7.696, -6.157, 3.81], [-4.618, -9.236, 3.81], [-4.618, -6.157, 3.81], [-4.618, -3.079, 3.81], [-1.539, -3.079, 3.81], [-3.078, -3.08, 4.908], [-6.157, -9.229, 4.9], [-6.157, -3.079, 4.909], [-3.078, -9.232, 4.901], [-3.079, -6.165, 4.901], [-6.156, -6.163, 4.902], [-3.078, -1.524, 5.984], [-3.078, -4.635, 5.988], [-6.154, -1.528, 5.99], [-6.155, -4.631, 5.992], [-3.078, -7.7, 5.996], [-6.155, -7.696, 5.996], [-1.541, -1.512, 7.076], [-7.698, -4.646, 7.08], [-4.612, -1.522, 7.08], [-4.614, -4.636, 7.085], [-7.695, -7.697, 7.095], [-4.616, -7.701, 7.097], [-1.547, -3.076, 8.101], [-4.607, -3.076, 8.131], [-7.69, -9.223, 8.193], [-4.614, -6.176, 8.197], [-7.698, -6.182, 8.207], [-4.616, -9.22, 8.208], [-6.179, -3.072, 9.161], [-3.052, -3.077, 9.2], [-6.144, -6.192, 9.306], [-9.215, -9.212, 9.305], [-3.09, -6.182, 9.315], [-6.169, -9.223, 9.314], [-6.168, -4.58, 10.246], [-6.16, -1.573, 10.275], [-3.066, -4.592, 10.317], [-3.066, -1.568, 10.327], [-3.069, -7.688, 10.475], [-6.15, -7.724, 10.484], [-4.642, -4.296, 11.306], [-4.627, -1.89, 11.338], [-7.667, -4.603, 11.364], [-1.514, -1.533, 11.386], [-4.595, -7.893, 11.638], [-7.689, -7.558, 11.645], [-5.005, -5.908, 12.817], [-5.035, -0.342, 12.892], [-1.415, -3.056, 13.039], [-7.257, -5.481, 13.612], [-1.197, -0.719, 13.698], [-3.384, -5.273, 14.166], [-3.433, -0.196, 14.392], [-4.158, -3.293, 14.55], [-7.291, -7.456, 15.021], [-6.119, -4.11, 15.174], [-3.281, -8.244, 15.302], [-0.86, -2.145, 15.592], [-4.115, -6.329, 15.951], [-3.118, -1.857, 16.229], [-6.402, -5.984, 16.571], [-5.358, -1.545, 16.957], [-2.453, -5.651, 17.345], [-3.106, -8.853, 17.452], [-3.265, -3.679, 17.784], [-2.158, -0.374, 17.712], [-5.38, -4.439, 18.113], [-6.052, -7.687, 18.264], [-6.2, -2.524, 18.768], [-8.262, -7.365, 19.011], [-2.313, -2.226, 19.5], [-4.387, -7.045, 19.654], [-4.54, -1.927, 20.203], [-5.196, -5.101, 20.218], [-8.474, -9.198, 20.58], [-7.338, -5.836, 20.423], [-1.321, -0.71, 20.885]]}}, {"contact_face": "(11-1)", "contact_strains_percent": [4.5, -3.5], "area_angstrom2": 75.8, "formula": "C72P48Si80V12", "electron_barrier_eV": 0.15, "hole_barrier_eV": 2.08, "interface_energy_J_per_m2": 1.51, "rough_electron_barriers_at_the_semiconductors_upper_and_lower_faces_from_the_field_in_its_middle_eV": [0.38, -0.09], "k_mesh": [4, 2, 1], "largest_force_eV_per_angstrom": 0.11, "relaxation_settled": true, "thickest_mixed_layer_angstrom": 0.0, "contact_atoms": 60, "contact_atoms_over_3.6_angstrom_from_the_semiconductors": 36, "structure_from_the_learned_potential": {"lattice_angstrom": [[-6.157, 0.0, 0.0], [-3.079, -12.314, 0.0], [0.608, -5.151, 34.442]], "species": ["P", "P", "P", "P", "P", "P", "V", "V", "P", "P", "P", "P", "V", "V", "P", "P", "P", "P", "P", "P", "Si", "Si", "Si", "Si", "Si", "Si", "Si", "Si", "C", "C", "C", "C", "C", "C", "C", "C", "Si", "Si", "Si", "Si", "Si", "Si", "Si", "Si", "C", "C", "C", "C", "C", "C", "C", "C", "Si", "Si", "Si", "Si", "Si", "Si", "Si", "Si", "C", "C", "C", "C", "C", "C", "C", "C", "Si", "Si", "Si", "Si", "Si", "Si", "Si", "Si", "C", "C", "C", "C", "C", "C", "C", "C", "Si", "Si", "Si", "Si", "Si", "Si", "Si", "Si", "C", "C", "C", "C", "C", "C", "C", "C", "Si", "Si", "Si", "Si", "Si", "Si", "Si", "Si", "C", "C", "C", "C", "C", "C", "C", "C", "Si", "Si", "Si", "Si", "Si", "Si", "Si", "Si", "C", "C", "C", "C", "C", "C", "C", "C", "Si", "Si", "Si", "Si", "Si", "Si", "Si", "Si", "C", "C", "C", "C", "C", "C", "C", "C", "Si", "Si", "Si", "Si", "Si", "Si", "Si", "Si", "C", "C", "C", "C", "C", "C", "C", "C", "Si", "Si", "Si", "Si", "Si", "Si", "Si", "Si", "P", "P", "P", "P", "P", "P", "V", "V", "P", "P", "P", "P", "V", "V", "P", "P", "P", "P", "P", "P", "P", "P", "P", "P", "P", "P", "V", "V", "P", "P", "P", "P", "V", "V", "P", "P", "P", "P", "P", "P"], "cartesian_positions_angstrom": [[-5.477, -8.936, -15.046], [-3.979, -2.778, -14.967], [-2.65, -7.127, -14.88], [-2.392, -9.43, -14.85], [-1.177, -1.042, -14.747], [-0.911, -3.309, -14.692], [-4.933, -6.648, -14.242], [-3.436, -0.483, -14.194], [-5.918, -10.594, -13.559], [-4.415, -4.474, -13.51], [-7.203, -6.591, -13.418], [-5.705, -0.464, -13.379], [-8.104, -10.606, -12.861], [-6.559, -4.403, -12.576], [-4.18, -10.163, -12.29], [-4.154, -7.853, -12.271], [-8.069, -8.22, -12.171], [-2.817, -3.946, -12.061], [-3.076, -1.63, -11.95], [-6.137, -2.069, -11.876], [-4.822, -4.588, -10.48], [-7.415, -10.756, -10.419], [-1.526, -1.543, -10.358], [-4.61, -1.576, -10.335], [-1.28, -4.611, -10.329], [-5.03, -10.715, -10.258], [-4.981, -7.69, -10.204], [-7.321, -7.727, -10.164], [-4.609, -12.303, -9.327], [-4.617, -0.014, -9.318], [-4.626, -6.1, -9.305], [-4.619, -3.105, -9.282], [-1.547, -6.129, -9.271], [-1.54, -3.073, -9.262], [-4.635, -9.225, -9.198], [-7.677, -9.27, -9.201], [-9.228, -12.293, -8.212], [-3.092, -6.144, -8.2], [-3.088, -0.025, -8.185], [-3.084, -3.102, -8.179], [-3.074, -9.238, -8.176], [-6.148, -3.062, -8.159], [-6.151, -6.11, -8.143], [-6.167, -9.249, -8.089], [-6.156, -1.515, -7.103], [-3.083, -7.682, -7.103], [-3.079, -1.555, -7.101], [-3.081, -10.781, -7.096], [-3.079, -4.625, -7.09], [-6.158, -4.591, -7.069], [-6.156, -10.811, -7.069], [-6.159, -7.67, -7.068], [-1.538, -1.537, -5.997], [-4.618, -1.534, -5.995], [-7.706, -7.684, -5.987], [-4.612, -7.688, -5.986], [-7.703, -10.787, -5.987], [-4.612, -10.789, -5.986], [-1.544, -4.612, -5.982], [-4.613, -4.611, -5.982], [-7.698, -9.236, -4.911], [-1.542, -6.151, -4.901], [-1.54, -3.073, -4.906], [-4.617, -9.238, -4.91], [-4.616, -6.151, -4.901], [-4.617, -3.072, -4.906], [-4.619, -0.004, -4.901], [-1.538, -0.006, -4.901], [-6.157, -12.314, -3.81], [-6.157, -9.236, -3.81], [-6.157, -6.157, -3.81], [-3.079, -12.314, -3.81], [-3.079, -9.236, -3.81], [-3.079, -6.157, -3.81], [-3.079, -3.079, -3.81], [-6.157, -3.079, -3.81], [-6.157, -10.775, -2.721], [-6.157, -7.696, -2.721], [-6.157, -4.618, -2.721], [-3.079, -10.775, -2.721], [-3.079, -7.696, -2.721], [-3.079, -4.618, -2.721], [-3.079, -1.539, -2.721], [-6.157, -1.539, -2.721], [-1.539, -1.539, -1.633], [-4.618, -10.775, -1.633], [-4.618, -7.696, -1.633], [-4.618, -1.539, -1.633], [-7.696, -10.775, -1.633], [-7.696, -7.696, -1.633], [-1.539, -4.618, -1.633], [-4.618, -4.618, -1.633], [-1.539, 0.0, -0.544], [-4.618, -9.236, -0.544], [-4.618, -6.157, -0.544], [-4.618, 0.0, -0.544], [-7.696, -9.236, -0.544], [-1.539, -6.157, -0.544], [-1.539, -3.079, -0.544], [-4.618, -3.079, -0.544], [-6.157, -3.079, 0.544], [-3.079, -12.314, 0.544], [-3.079, -9.236, 0.544], [-3.079, -3.079, 0.544], [-6.157, -12.314, 0.544], [-6.157, -9.236, 0.544], [-6.157, -6.157, 0.544], [-3.079, -6.157, 0.544], [-6.157, -1.539, 1.633], [-3.079, -10.775, 1.633], [-3.079, -7.696, 1.633], [-3.079, -1.539, 1.633], [-6.157, -10.775, 1.633], [-6.157, -7.696, 1.633], [-6.157, -4.618, 1.633], [-3.079, -4.618, 1.633], [-4.618, -4.618, 2.721], [-4.618, -1.539, 2.721], [-7.696, -10.775, 2.721], [-1.539, -4.618, 2.721], [-1.539, -1.539, 2.721], [-4.618, -10.775, 2.721], [-4.618, -7.696, 2.721], [-7.696, -7.696, 2.721], [-4.618, -3.079, 3.81], [-7.696, -12.314, 3.81], [-7.696, -9.236, 3.81], [-1.539, -3.079, 3.81], [-4.618, -12.314, 3.81], [-4.618, -9.236, 3.81], [-4.618, -6.157, 3.81], [-1.539, -6.157, 3.81], [-3.084, -6.15, 4.9], [-3.081, -3.09, 4.895], [-6.152, -12.305, 4.898], [-6.159, -6.151, 4.899], [-6.157, -3.09, 4.894], [-3.076, -12.305, 4.898], [-3.078, -9.248, 4.896], [-6.153, -9.248, 4.892], [-3.071, -1.545, 5.966], [-6.15, -1.543, 5.968], [-6.158, -7.706, 5.969], [-3.094, -7.704, 5.973], [-6.132, -10.77, 6.013], [-6.179, -4.616, 6.014], [-3.102, -4.616, 6.018], [-3.056, -10.774, 6.019], [-7.705, -7.718, 7.026], [-1.53, -1.564, 7.036], [-4.609, -1.543, 7.036], [-4.628, -7.711, 7.056], [-1.566, -4.618, 7.116], [-7.661, -10.766, 7.117], [-4.591, -10.769, 7.119], [-4.649, -4.604, 7.122], [-1.59, -6.191, 8.13], [-1.493, -0.03, 8.133], [-4.667, -3.043, 8.17], [-7.654, -9.223, 8.176], [-7.624, -12.315, 8.179], [-4.69, -6.159, 8.188], [-1.574, -3.08, 8.209], [-4.572, -9.23, 8.221], [-3.131, -6.56, 9.131], [-6.103, -0.331, 9.149], [-2.989, -0.368, 9.198], [-3.14, -2.724, 9.203], [-6.252, -6.486, 9.213], [-6.117, -8.868, 9.212], [-6.195, -2.747, 9.312], [-2.996, -8.933, 9.32], [-3.027, -11.417, 11.048], [-6.987, -5.35, 11.127], [-3.143, -5.688, 11.184], [-3.926, -3.575, 11.187], [-5.306, -11.846, 11.248], [-6.036, -9.749, 11.312], [-8.275, -9.204, 11.818], [-6.273, -3.098, 11.832], [-5.852, -0.858, 12.521], [-7.329, -7.085, 12.575], [-4.254, -9.042, 12.586], [-2.351, -2.971, 12.595], [-3.43, -6.97, 13.323], [-1.97, -0.797, 13.368], [-4.227, -0.226, 13.84], [-7.671, -10.299, 13.841], [-5.93, -4.196, 13.854], [-5.673, -6.461, 13.892], [-2.866, -4.673, 14.097], [-4.571, -10.781, 14.095], [-6.042, -9.67, 15.259], [-4.359, -3.566, 15.257], [-3.131, -7.951, 15.461], [-1.554, -1.812, 15.416], [-1.275, -4.093, 15.484], [-2.953, -10.226, 15.484], [-3.807, -1.233, 15.93], [-5.385, -7.388, 16.022], [-7.625, -7.396, 16.795], [-6.058, -1.228, 16.72], [-4.79, -5.217, 16.788], [-6.4, -11.342, 16.763], [-8.649, -11.345, 17.526], [-7.041, -5.222, 17.553], [-4.988, -8.508, 18.096], [-3.374, -2.35, 17.987], [-3.136, -4.648, 18.107], [-4.742, -10.78, 18.109], [-6.463, -2.895, 18.229], [-8.049, -9.058, 18.312]]}, "structure_relaxed_in_r2scan": {"lattice_angstrom": [[-6.157, 0.0, 0.0], [-3.079, -12.314, 0.0], [0.57, -5.252, 34.471]], "species": ["P", "P", "P", "P", "P", "P", "V", "V", "P", "P", "P", "P", "V", "V", "P", "P", "P", "P", "P", "P", "Si", "Si", "Si", "Si", "Si", "Si", "Si", "Si", "C", "C", "C", "C", "C", "C", "C", "C", "Si", "Si", "Si", "Si", "Si", "Si", "Si", "Si", "C", "C", "C", "C", "C", "C", "C", "C", "Si", "Si", "Si", "Si", "Si", "Si", "Si", "Si", "C", "C", "C", "C", "C", "C", "C", "C", "Si", "Si", "Si", "Si", "Si", "Si", "Si", "Si", "C", "C", "C", "C", "C", "C", "C", "C", "Si", "Si", "Si", "Si", "Si", "Si", "Si", "Si", "C", "C", "C", "C", "C", "C", "C", "C", "Si", "Si", "Si", "Si", "Si", "Si", "Si", "Si", "C", "C", "C", "C", "C", "C", "C", "C", "Si", "Si", "Si", "Si", "Si", "Si", "Si", "Si", "C", "C", "C", "C", "C", "C", "C", "C", "Si", "Si", "Si", "Si", "Si", "Si", "Si", "Si", "C", "C", "C", "C", "C", "C", "C", "C", "Si", "Si", "Si", "Si", "Si", "Si", "Si", "Si", "C", "C", "C", "C", "C", "C", "C", "C", "Si", "Si", "Si", "Si", "Si", "Si", "Si", "Si", "P", "P", "P", "P", "P", "P", "V", "V", "P", "P", "P", "P", "V", "V", "P", "P", "P", "P", "P", "P", "P", "P", "P", "P", "P", "P", "V", "V", "P", "P", "P", "P", "V", "V", "P", "P", "P", "P", "P", "P"], "cartesian_positions_angstrom": [[-5.463, -8.942, -15.038], [-4.013, -2.766, -14.956], [-2.672, -7.094, -14.886], [-2.382, -9.368, -14.87], [-1.215, -0.999, -14.741], [-0.943, -3.259, -14.696], [-4.964, -6.618, -14.21], [-3.492, -0.436, -14.138], [-5.88, -10.608, -13.566], [-4.412, -4.479, -13.516], [-7.217, -6.595, -13.401], [-5.719, -0.469, -13.362], [-8.085, -10.627, -12.892], [-6.564, -4.399, -12.552], [-4.163, -10.17, -12.29], [-4.144, -7.87, -12.296], [-8.084, -8.236, -12.202], [-2.797, -3.924, -12.109], [-3.092, -1.665, -11.939], [-6.15, -2.061, -11.861], [-4.784, -4.584, -10.484], [-7.423, -10.758, -10.421], [-1.534, -1.554, -10.369], [-4.624, -1.588, -10.343], [-1.312, -4.62, -10.334], [-5.025, -10.719, -10.268], [-4.958, -7.694, -10.222], [-7.333, -7.732, -10.195], [-4.612, -12.314, -9.326], [-4.62, -0.022, -9.316], [-4.614, -6.102, -9.301], [-4.617, -3.111, -9.269], [-1.545, -6.137, -9.27], [-1.542, -3.085, -9.254], [-4.632, -9.228, -9.199], [-7.678, -9.266, -9.205], [-9.228, -12.298, -8.22], [-3.088, -6.151, -8.197], [-3.091, -0.031, -8.194], [-3.084, -3.106, -8.173], [-3.071, -9.24, -8.183], [-6.15, -3.064, -8.159], [-6.146, -6.118, -8.149], [-6.166, -9.253, -8.101], [-6.156, -1.52, -7.1], [-3.081, -7.689, -7.098], [-3.077, -1.555, -7.093], [-3.079, -10.784, -7.097], [-3.079, -4.629, -7.084], [-6.157, -4.599, -7.067], [-6.155, -10.813, -7.073], [-6.156, -7.674, -7.07], [-1.537, -1.539, -5.997], [-4.618, -1.535, -5.996], [-7.705, -7.685, -5.992], [-4.61, -7.691, -5.99], [-7.702, -10.788, -5.992], [-4.611, -10.791, -5.992], [-1.545, -4.616, -5.983], [-4.612, -4.616, -5.982], [-7.697, -9.236, -4.912], [-1.542, -6.154, -4.898], [-1.54, -3.076, -4.904], [-4.617, -9.239, -4.91], [-4.616, -6.155, -4.899], [-4.617, -3.075, -4.905], [-4.619, -0.004, -4.9], [-1.537, -0.006, -4.901], [-6.157, -12.314, -3.81], [-6.157, -9.236, -3.81], [-6.157, -6.157, -3.81], [-3.079, -12.314, -3.81], [-3.079, -9.236, -3.81], [-3.079, -6.157, -3.81], [-3.079, -3.079, -3.81], [-6.157, -3.079, -3.81], [-6.157, -10.775, -2.721], [-6.157, -7.696, -2.721], [-6.157, -4.618, -2.721], [-3.079, -10.775, -2.721], [-3.079, -7.696, -2.721], [-3.079, -4.618, -2.721], [-3.079, -1.539, -2.721], [-6.157, -1.539, -2.721], [-1.539, -1.539, -1.633], [-4.618, -10.775, -1.633], [-4.618, -7.696, -1.633], [-4.618, -1.539, -1.633], [-7.696, -10.775, -1.633], [-7.696, -7.696, -1.633], [-1.539, -4.618, -1.633], [-4.618, -4.618, -1.633], [-1.539, 0.0, -0.544], [-4.618, -9.236, -0.544], [-4.618, -6.157, -0.544], [-4.618, 0.0, -0.544], [-7.696, -9.236, -0.544], [-1.539, -6.157, -0.544], [-1.539, -3.079, -0.544], [-4.618, -3.079, -0.544], [-6.157, -3.079, 0.544], [-3.079, -12.314, 0.544], [-3.079, -9.236, 0.544], [-3.079, -3.079, 0.544], [-6.157, -12.314, 0.544], [-6.157, -9.236, 0.544], [-6.157, -6.157, 0.544], [-3.079, -6.157, 0.544], [-6.157, -1.539, 1.633], [-3.079, -10.775, 1.633], [-3.079, -7.696, 1.633], [-3.079, -1.539, 1.633], [-6.157, -10.775, 1.633], [-6.157, -7.696, 1.633], [-6.157, -4.618, 1.633], [-3.079, -4.618, 1.633], [-4.618, -4.618, 2.721], [-4.618, -1.539, 2.721], [-7.696, -10.775, 2.721], [-1.539, -4.618, 2.721], [-1.539, -1.539, 2.721], [-4.618, -10.775, 2.721], [-4.618, -7.696, 2.721], [-7.696, -7.696, 2.721], [-4.618, -3.079, 3.81], [-7.696, -12.314, 3.81], [-7.696, -9.236, 3.81], [-1.539, -3.079, 3.81], [-4.618, -12.314, 3.81], [-4.618, -9.236, 3.81], [-4.618, -6.157, 3.81], [-1.539, -6.157, 3.81], [-3.083, -6.145, 4.906], [-3.082, -3.086, 4.9], [-6.151, -12.301, 4.904], [-6.158, -6.145, 4.903], [-6.156, -3.085, 4.899], [-3.075, -12.3, 4.906], [-3.078, -9.245, 4.903], [-6.153, -9.243, 4.898], [-3.072, -1.539, 5.965], [-6.148, -1.536, 5.968], [-6.154, -7.698, 5.964], [-3.087, -7.698, 5.972], [-6.131, -10.765, 6.013], [-6.175, -4.608, 6.008], [-3.1, -4.611, 6.017], [-3.051, -10.769, 6.022], [-7.697, -7.71, 7.031], [-1.529, -1.56, 7.042], [-4.607, -1.538, 7.046], [-4.623, -7.704, 7.059], [-1.559, -4.608, 7.118], [-7.655, -10.755, 7.131], [-4.587, -10.758, 7.128], [-4.65, -4.592, 7.125], [-1.584, -6.178, 8.122], [-1.488, -0.02, 8.131], [-4.664, -3.037, 8.17], [-7.639, -9.21, 8.179], [-7.62, -12.309, 8.186], [-4.692, -6.147, 8.178], [-1.563, -3.075, 8.203], [-4.553, -9.219, 8.216], [-3.132, -6.537, 9.124], [-6.103, -0.327, 9.16], [-2.98, -0.362, 9.206], [-3.136, -2.739, 9.216], [-6.252, -6.468, 9.227], [-6.097, -8.87, 9.217], [-6.193, -2.757, 9.33], [-2.974, -8.91, 9.342], [-3.099, -11.424, 11.07], [-7.019, -5.322, 11.126], [-3.153, -5.684, 11.185], [-3.976, -3.606, 11.188], [-5.345, -11.85, 11.259], [-6.11, -9.758, 11.304], [-8.352, -9.206, 11.866], [-6.324, -3.113, 11.845], [-5.898, -0.853, 12.529], [-7.362, -7.088, 12.551], [-4.331, -9.069, 12.594], [-2.411, -2.985, 12.596], [-3.444, -7.037, 13.288], [-1.99, -0.851, 13.363], [-4.254, -0.253, 13.859], [-7.7, -10.349, 13.881], [-5.928, -4.272, 13.85], [-5.693, -6.527, 13.875], [-2.871, -4.695, 14.083], [-4.613, -10.791, 14.099], [-6.081, -9.72, 15.293], [-4.373, -3.624, 15.262], [-3.183, -7.978, 15.49], [-1.585, -1.865, 15.426], [-1.286, -4.118, 15.465], [-3.003, -10.235, 15.5], [-3.838, -1.288, 15.965], [-5.449, -7.429, 16.063], [-7.69, -7.435, 16.844], [-6.098, -1.259, 16.741], [-4.799, -5.284, 16.774], [-6.425, -11.415, 16.775], [-8.678, -11.404, 17.527], [-7.044, -5.292, 17.554], [-5.048, -8.606, 18.135], [-3.386, -2.444, 18.012], [-3.154, -4.726, 18.123], [-4.782, -10.852, 18.146], [-6.478, -2.957, 18.237], [-8.108, -9.113, 18.336]]}}], "notes_on_the_results": {"notes": ["at electron barriers under 0.02 eV the Fermi level is inside r²SCAN's own conduction band, whose electrons may hold the barrier up", "the search could add or remove atoms at the chemical potentials given, as if from a reservoir, and the interface energy includes what that gained; had the two crystals been their only source, with pure elements left over, the same cells would give 1.92 J/m², or less if those elements reacted in turn"]}, "run_times": ["structure search with the learned potential PET-MAD, 5 runs (168 to 212 atoms): 649 to 1,098 s each on 16 vCPUs (AMD EPYC, Intel Xeon).", "r²SCAN relaxation in our DFT code, 3 runs (168 to 212 atoms): 221 to 294 s each on 16 vCPUs (Intel Xeon).", "r²SCAN single point in our DFT code (212 atoms): 495 s on 16 vCPUs (Intel Xeon).", "r²SCAN single point in our DFT code, 2 runs (168 to 212 atoms): 105 to 271 s each on 16 vCPUs (Intel Xeon)."]}